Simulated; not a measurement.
{"formula": "TiV2Ga", "space_group": "P4_2/mmc", "property": "altermagnetism and spin splitting", "method": {"name": "r²SCAN", "program": "dft", "known_error": "Its classing of a given order agreed with a second analysis for all 137 antiferromagnets in our tests, so it is as sure as the calculated order and structure."}, "notes": ["The remaining notes are on the crystal's structure and ground state.", "r²SCAN can give a metal moments that are too large, or that the real one lacks, and can choose the wrong order."], "values": {"is_altermagnet": false, "largest_spin_moment_within_a_sphere_μB": 1.47}, "structure": {"cell": {"a": 4.961, "c": 4.81}, "sites": [["Ti", "2e", 0, 0, 0.25], ["V", "4k", 0.2548, 0.5, 0.5], ["Ga", "2c", 0, 0.5, 0]], "relaxed_in": "r²SCAN", "starting_structure": "a calculated one from the Open Quantum Materials Database"}, "ground_state": {"method": "r²SCAN", "program": "dft", "energy_above_hull_meV_per_atom": 43, "magnetic_order": "antiferromagnetic"}, "notes_on_the_results": {"notes": ["In the calculated order, spins are parallel out to 2.43 Å, and opposed in all of the V–V pairs at 2.53 Å and in all at 2.96 Å. The real crystal's pattern can be another.", "It isn't an altermagnet, since a translation takes one spin's atoms to the other's, which makes the two spins' bands the same at every k-point. None of the orders that were searched is one."]}}